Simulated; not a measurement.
{"formula": "LaCr(AsO4)2", "space_group": "P-3m1", "property": "magnetic ground state among collinear orders", "method": {"name": "r²SCAN+U (U = 1 eV on Cr)", "program": "dft", "known_error": "On oxides and halides with a U in our tests, it told rightly whether a magnet has a net moment or is an antiferromagnet in 158 of 184, missed measured ordered moments by 0.3 μB on average, and gave an order to 10 of 11 that really have none. Its competing phases and elements may have used one too. Put on one zero, their energies agreed within 0.13 meV per atom in nine of ten, but about one magnetic run in fifty ended in another state."}, "notes": ["The moments are spins alone, and a site's is that within a sphere whose radius is about 0.4 of its atom's shortest bond.", "In our tests on oxides, the gap in r²SCAN with a U missed measured ones by 0.5 eV on average, and was about as often too wide as too narrow.", "The nearest spins form triangles, whose three spins can't all be opposed. So a non-collinear order, which this search leaves out, may be lower."], "caution": "Some of these results are doubtful; see the notes after them.", "values": {"magnetic_order": "antiferromagnetic", "kind_of_order_is_decided_in_this_method": true, "net_moment_μB_per_formula_unit": 0.0, "site_moments_μB": {"Cr": [2.42, -2.42]}, "list_of_orders": [{"order": "the ground state's order (spins opposed in 2/3 of the Cr–Cr pairs at 5.34 Å and all at 6.78 Å)", "energy_meV_per_magnetic_atom": -5.6}, {"order": "spins opposed in 2/3 of the Cr–Cr pairs at 5.34 Å and none at 6.78 Å", "energy_meV_per_magnetic_atom": -5.5}, {"order": "parallel spins", "energy_meV_per_magnetic_atom": 0}, {"order": "spins opposed in none of the Cr–Cr pairs at 5.34 Å and all at 6.78 Å", "energy_meV_per_magnetic_atom": 0.1}]}, "structure": {"cell": {"a": 5.335, "c": 6.779}, "sites": [["La", "1a", 0, 0, 0], ["Cr", "1b", 0, 0, 0.5], ["As", "2d", "1/3", "2/3", 0.2378], ["O", "2d", "1/3", "2/3", 0.9915], ["O", "6i", 0.1593, 0.8407, 0.3086]], "relaxed_in": "r²SCAN+U (U = 1 eV on Cr)", "starting_structure": "a calculated one from the Alexandria database"}, "ground_state": {"method": "r²SCAN+U", "program": "dft", "energy_above_hull_meV_per_atom": 90}, "notes_on_the_results": {"notes": ["By their coarse meshes of k-points, the list's energies can be several meV off.", "Spins are opposed in 2/3 of the Cr–Cr pairs at 5.34 Å and in all at 6.78 Å. The spins form alternating (011) layers, 3.8 Å apart.", "This is the lowest state found from five collinear starts. The list's distances and energies, per Cr, are from rougher runs with fewer k-points, on the structure relaxed from parallel spins. With the full k-points, and relaxed only where that promised a gain, this state lies 5.6 meV per Cr below parallel spins. Relaxing this order promised next to no gain, so its structure is the one to which the parallel start relaxed. The list leaves out the state without moments, which lies at +3346."]}}